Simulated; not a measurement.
{"formula": "Y2CoRu3", "space_group": "R-3m", "property": "surface energy and work function", "of": {"face": "(0 1 -1 2)", "termination": "half a plane of CoRu, with Y at 0.93 Å beneath it as cut"}, "method": {"name": "r²SCAN on a slab", "program": "dft", "known_error": "In our r²SCAN tests on four faces of Fe and Ni, work functions were 0.25 to 1.0 eV too low, and Fe's mean surface energy matched measurement; other magnets' are untested."}, "notes": ["Those differ slightly, which adds to the error of any difference between the runs, and can by itself fail a check.", "The slab was started in the crystal's magnetic order, and no other was tried at the face.", "The surface stress is rough: in our test on one face of a metal, it went from 0.8 to 1.9 N/m with the mesh and the thickness.", "The moments are sizes, for each element's outermost atoms, however deep those lie. Each is within a sphere whose radius is about 0.4 of its atom's shortest bond, so a change in that bond at the face changes the value by that alone.", "The cut leaves half of one plane on each side, and a face that ends in a whole plane can have very different values.", "The slab is bare and stoichiometric. A learned potential (PET-OMat) chose its cut and starting positions, from which r²SCAN relaxed it. A reconstruction may have been missed, and no other thickness was tried.", "The remaining notes are on the crystal's structure and ground state.", "r²SCAN puts the magnetic metals Cr, Fe and Co too low in energy beside many of their compounds, so one that has been made can seem unstable, most of all where that element is among its competing phases.", "r²SCAN can give a metal moments that are too large, or that the real one lacks, and can choose the wrong order."], "values": {"surface_energy_J_per_m2": 1.9, "work_function_eV": 3.42, "tensile_surface_stress_averaged_over_directions_N_per_m": 3.1, "outer_atoms_move_out_from_slab_middle_A": {"Ru": -0.33, "Co": -0.26}, "moment_within_spheres_of_topmost_atoms_μB": {"Co": 1.85}, "their_moment_within_spheres_in_the_crystal_μB": {"Co": 1.6}}, "structure": {"cell": {"a": 5.273, "c": 12.816}, "sites": [["Y", "6c", 0, 0, 0.3756], ["Co", "3a", 0, 0, 0], ["Ru", "9d", 0.5, 0, 0.5]], "relaxed_in": "r²SCAN", "starting_structure": "a calculated one from the Materials Project", "slab": {"atoms": 36, "thickness_A": 11.2, "surface_cell": {"a": 5.25, "b": 10.55, "gamma": 90.0}}}, "ground_state": {"method": "r²SCAN", "program": "dft", "energy_above_hull_meV_per_atom": 12, "magnetic_order": "ferromagnetic"}, "notes_on_the_results": {"notes": ["The cut breaks 25.3 Y–Ru (3.08 Å), 10.8 Y–Co (3.09 Å), 7.2 Co–Ru (2.62 Å), 7.2 Ru–Ru (2.64 Å) and 7.2 Y–Y (3.19 to 3.23 Å) bonds per nm², for the two new faces together.", "Another cut of this face gives 1.98 J/m², as the mean of its two sides."]}, "run_times": {"this_property": ["The learned potential PET-OMat, first guess at the structure, which DFT may not use (6 atoms): 8 s on 4 vCPUs (AMD EPYC).", "The learned potential PET-OMat, screening and relaxations of candidate slabs, 3 runs (at most 96 atoms): from 35 s (1 face) to 3.1 min (12 faces) on 16 vCPUs, summing to 4.3 min.", "r²SCAN relaxation in a fixed cell, 3 runs (spin-polarised, cell with vacuum): from 38 s (18 atoms, 49 k-points, 4 steps) to 7.7 min (36 atoms, 28 k-points, 9 steps) on 16 vCPUs, summing to 9.1 min.", "r²SCAN single point (18 atoms, 121 k-points, spin-polarised, cell with vacuum): 6.9 min on 4 vCPUs (Intel Xeon Platinum 8259CL).", "r²SCAN single point, 3 runs (spin-polarised): from 84 s (6 atoms, 2,178 k-points) to 3.9 min (18 atoms, 121 k-points, cell with vacuum) on 16 vCPUs (Intel Xeon), summing to 8.4 min.", "r²SCAN single point, 2 runs (6 atoms, 1,936 k-points, spin-polarised): 53 s to 4.5 min each on 4 vCPUs.", "r²SCAN single point, 3 runs (spin-polarised): from 80 s (12 atoms, 1,056 k-points) to 3.0 min (36 atoms, 66 k-points, cell with vacuum) on 16 vCPUs (AMD EPYC), summing to 5.8 min.", "r²SCAN single point (12 atoms, 1,188 k-points, spin-polarised): 8 s on one H100 GPU.", "r²SCAN relaxation in a fixed cell (18 atoms, 49 k-points, spin-polarised, cell with vacuum, 5 steps): 7 s on one H100 GPU.", "r²SCAN single point, 2 runs (spin-polarised, cell with vacuum): 2.8 min (18 atoms, 121 k-points) and 11 min (36 atoms, 66 k-points) on 16 vCPUs (AMD EPYC).", "r²SCAN relaxation in a fixed cell, 2 runs (36 atoms, 28 k-points, spin-polarised, cell with vacuum): 17 min (6 steps) and 19 min (8 steps) on 16 vCPUs (AMD EPYC).", "Together these used 22 vCPU-hours and 14 s of an H100.", "These runs were for 6 cuts of its faces together."]}}